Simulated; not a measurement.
{"formula": "SrSiO3", "space_group": "P-1", "property": "point defect", "of": {"defect": "F on O's site", "site": ["O", "2i", 0.1335, 0.6034, 0.0554]}, "method": {"name": "HSE06 supercell at one k-point, with the atoms held where r²SCAN left them after a search in PBEsol, and corrected for its size", "program": "VASP 6.6.1, with our DFT code for the band gap and the permittivities, and pydefect 0.10.1 for the correction", "known_error": "Twenty donors' levels were 0.13 eV from measured ones on average, but the eight deeper than 0.1 eV were 0.3 off and the worst 1.2."}, "notes": ["Only the nearest neighbours are listed, so longer bonds may be left out.", "The remaining notes are on the crystal's structure and ground state.", "A real form can lie above another if it is made at high pressure or temperature. DFT can also misrank two forms, as r²SCAN puts rutile above anatase, and hcp Co above bcc.", "The gap in r²SCAN is typically 20 to 30% too narrow, by our tests."], "caution": "Some of these results are doubtful; see the notes after them.", "values": {"host_band_gap_eV": 6.19, "stable_charges": [1, -1], "transition_levels": [{"charges": "+1/-1", "above_valence_band_eV": 5.07, "below_conduction_band_eV": 1.12}]}, "structure": {"cell": {"a": 6.944, "b": 6.957, "c": 9.705, "alpha": 69.54, "beta": 83.24, "gamma": 75.49}, "sites": [["Sr", "2i", 0.0789, 0.4124, 0.3373], ["Sr", "2i", 0.2402, 0.251, 0.9976], ["Sr", "2i", 0.4127, 0.7704, 0.349], ["Si", "2i", 0.0445, 0.0179, 0.7044], ["Si", "2i", 0.2691, 0.7698, 0.9786], ["Si", "2i", 0.3849, 0.6636, 0.7071], ["O", "2i", 0.0318, 0.7413, 0.3943], ["O", "2i", 0.1335, 0.6034, 0.0554], ["O", "2i", 0.1363, 0.1009, 0.2611], ["O", "2i", 0.1373, 0.9937, 0.862], ["O", "2i", 0.2342, 0.8939, 0.622], ["O", "2i", 0.2731, 0.4756, 0.7377], ["O", "2i", 0.3822, 0.8371, 0.0824], ["O", "2i", 0.4254, 0.3718, 0.4004], ["O", "2i", 0.4403, 0.6866, 0.8612]], "relaxed_in": "r²SCAN", "starting_structure": "a calculated one from the Materials Project"}, "ground_state": {"method": "r²SCAN", "program": "our DFT code", "energy_above_hull_meV_per_atom": 16, "magnetic_order": "none"}, "notes_on_the_results": {"notes": ["Charges from +1 to −1 were calculated, in a supercell of 90 atoms whose images lie 11.0 Å apart. There, at one mean-value k-point, away from Γ, VASP relaxed 13 defect structures with PBEsol, and then, with r²SCAN, the best at each charge that the defect held. A relaxation stops, often at its first step in the second functional, once it is predicted to gain under 4 meV more in the first or 8 meV in the second, and that gain is counted. One that runs out of steps may have up to 50 meV left. The size correction (after Kumagai and Oba) uses a static permittivity of 7.7 to 8.3 by axis. Of three sites it is on the one that is lowest at a charge of +1, by 0.42 and 1.30 eV in PBEsol. Its other charges were started only there, and on another site its levels may differ. Of the nine sites that O has, only three were calculated.", "VASP then ran HSE06 on three of the defect's structures and on the perfect cell, with the atoms held. Those are the states that were stable in r²SCAN or might become so, and the hybrid hasn't tested any other charge. The valence-band top is the perfect cell's highest level, moved by r²SCAN's step from its k-point to the true top, and the gap of 6.2 eV is HSE06's by our DFT code.", "As the Fermi level rises through the gap, the defect's charge goes from +1 to −1. (+1/−1) lies 5.07 eV above the valence-band top and 1.12 eV below the conduction-band bottom. It takes more than one electron at once (negative U), and there the charge 0 lies 0.85 eV higher.", "Counting from the valence-band top, the study from r²SCAN's energies, in the same gap, has (+1/−1) at 5.03 eV.", "At a charge of +1, it has 1 Si at 1.66 Å, where O had 1 Si at 1.60 Å. At a charge of −1, it has 3 Sr at 2.33 to 2.43 Å and 1 O at 2.83 Å, where O had 1 Si at 1.60 Å and 2 Sr at 2.58 to 2.61 Å (of which 1 Si is now 3.18 Å away), and lies 0.5 Å off the site, and one Si atom has moved 1.1 Å away from the defect's site.", "HSE06 often makes so wide a gap too narrow, by a few tenths of an eV or, in the widest, by over 2 eV, so levels may lie further from one edge or both than is given, and one just inside the true gap may be missed.", "The remaining notes are on the crystal's structure and ground state.", "The crystal lies 16 meV per atom above another structure of this formula, a measured one (COD 2006166) in space group C2/c."]}, "run_times": {"this_property": ["Our DFT code, r²SCAN single point (30 atoms, 24 k-points): 8 s on 16 vCPUs (AMD EPYC).", "Our DFT code, HSE06 single point with band energies (30 atoms, 18 k-points, bands at 3 k-points): 2.3 min on 16 vCPUs (AMD EPYC).", "Our DFT code, r²SCAN single point with band energies (30 atoms, 60 k-points, bands at 4 k-points): 12 s on 16 vCPUs (AMD EPYC).", "Our DFT code, r²SCAN DFPT Γ-point phonons, permittivity and Born charges with their ground state (30 atoms, 24 k-points, further k-points of its own for the field's response): 94 s on 16 vCPUs (AMD EPYC).", "pydefect, finite-size charge corrections, 14 runs: 2 to 3 s each on 4 vCPUs (AMD EPYC), summing to 35 s.", "Its runs, timed or not, include those on the perfect crystal, and the semilocal search for the defect's structures."]}}